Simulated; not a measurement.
{"material": "amorphous Si₅₅C₃₅H₁₀ at 2.130 g/cm³", "nominal_atomic_percent": {"C": 35.0, "H": 10.0, "Si": 55.0}, "how_its_cells_were_made": "Learned potentials (NEPs) cooled 6 melts of about 107 atoms (starting temperature 2900 to 3500 K) at 7.7 to 470 K/ps, at the stated density. Of several coolings of each, the amorphous one of lowest energy was annealed by the learned potential PET-MAD. The amorphous ones were 6 from the NEP fitted to PBEsol. VASP, in r²SCAN+rVV10 without spin, then relaxed each glass's atoms at 0 K. Springs hindered gas molecules from forming while it was hot. The density is an input. So fast a quench leaves far more dangling bonds than a real film has, and the composition may really crystallise or unmix.", "cell": "Number 3 of 6. One cell's values scatter about the glass's.", "atoms_in_the_cell": {"C": 38, "H": 10, "Si": 59}, "structure": {"method": "A learned potential's quench, last relaxed in r²SCAN+rVV10 by our DFT code.", "cubic_cell_side_angstrom": 11.83, "positions_angstrom": {"C": [[0.85, 4.17, 10.63], [3.64, 5.68, 10.62], [7.39, 3.24, 6.72], [2.36, 1.78, 0.04], [5.96, 7.34, 10.41], [6.34, 4.36, 9.8], [8.3, 1.54, 4.8], [8.82, 5.99, 10.52], [5.73, 10.56, 2.17], [3.22, 8.72, 9.77], [3.34, 3.04, 9.25], [4.93, 1.38, 7.68], [5.04, 2.02, 5.01], [8.74, 4.54, 3.29], [7.71, 0.12, 7.77], [5.93, 11.36, 5.31], [4.6, 4.38, 7.32], [5.24, 1.65, 11.03], [3.22, 10.86, 1.1], [3.1, 5.53, 1.81], [6.39, 3.55, 3.32], [4.18, 8.19, 0.79], [3.88, 6.09, 2.8], [1.09, 8.64, 0.4], [1.85, 6.26, 8.58], [5.66, 10.3, 10.92], [5.41, 10.19, 7.95], [0.89, 10.98, 11.0], [0.66, 1.72, 9.32], [7.4, 3.07, 0.7], [4.55, 1.84, 2.14], [10.21, 4.49, 0.81], [7.65, 6.29, 7.84], [7.17, 8.89, 6.24], [6.09, 5.67, 0.94], [4.75, 7.37, 7.46], [3.25, 11.77, 9.7], [7.8, 8.73, 9.13]], "H": [[0.56, 1.12, 2.19], [2.31, 8.53, 7.12], [9.82, 1.86, 7.16], [8.74, 6.72, 5.24], [6.35, 6.33, 5.53], [10.26, 7.32, 8.52], [2.35, 8.81, 2.88], [0.44, 8.65, 9.51], [4.39, 9.13, 5.39], [0.99, 10.99, 8.06]], "Si": [[4.65, 5.89, 6.29], [6.44, 2.09, 2.07], [9.16, 3.04, 0.07], [7.38, 9.93, 7.86], [1.91, 2.71, 10.33], [2.94, 3.45, 7.38], [7.64, 7.08, 6.16], [4.51, 4.5, 9.3], [1.2, 5.33, 2.11], [0.17, 3.98, 0.53], [4.04, 2.42, 0.48], [6.31, 7.38, 8.61], [1.46, 9.22, 10.43], [6.62, 8.94, 2.75], [4.31, 1.46, 9.43], [6.85, 5.82, 10.99], [9.32, 4.17, 9.78], [7.58, 4.42, 8.22], [0.66, 1.77, 0.85], [2.59, 9.05, 1.43], [4.19, 0.29, 4.89], [3.17, 1.18, 6.8], [4.2, 11.76, 2.47], [8.86, 7.16, 9.02], [8.43, 1.6, 6.68], [6.58, 1.05, 4.5], [6.7, 2.78, 10.75], [5.24, 7.11, 1.93], [4.23, 4.87, 0.43], [1.15, 4.88, 7.71], [9.6, 10.62, 0.89], [7.23, 4.51, 2.0], [9.93, 6.33, 0.18], [7.87, 0.84, 9.59], [5.25, 8.95, 6.6], [1.74, 5.78, 10.39], [7.87, 3.42, 4.52], [11.73, 0.7, 10.7], [11.71, 10.06, 0.44], [11.63, 3.53, 9.17], [4.18, 7.48, 10.89], [8.36, 8.58, 0.96], [6.97, 8.89, 10.8], [4.36, 10.25, 9.49], [0.52, 6.88, 0.36], [2.96, 7.7, 8.18], [5.92, 11.79, 7.18], [4.62, 3.15, 3.66], [3.38, 5.25, 4.35], [9.54, 0.64, 11.17], [10.38, 4.72, 2.65], [8.91, 11.72, 3.75], [7.2, 10.05, 4.75], [4.82, 9.95, 0.68], [5.55, 2.83, 6.68], [6.39, 0.14, 11.23], [7.22, 11.69, 1.92], [2.52, 11.78, 11.47], [1.77, 0.36, 8.5]]}}, "density": {"method": "It's an input.", "g_per_cm3": 2.13}, "pressure": {"method": "The static pressure at that density, in r²SCAN+rVV10 by our DFT code.", "known_error": "It was within 1.5 GPa of VASP's in 19 films. It depends on the quench, and isn't a prediction of a deposited film's stress.", "gpa": -2.1}, "thermal_conductivity": {"method": "Calculated by the harmonic theory of Allen and Feldman, in r²SCAN+rVV10 without spin, by our plane-wave PAW DFT code. That relaxed the cell's atoms again at its volume, to 0.003 eV/Å, and found its force constants by perturbation theory, at 500 eV and the k-point (¼, ¼, ¼). They were interpolated to 4×4×4 wavevectors. The long-ranged forces of the Born charges are left out in this cell, where the filled and empty levels at that k-point, which may be a defect's, lie within 0.5 eV, and the levels there are smeared by 0.05 eV. A mode's diffusivity sums its couplings to the others by the heat flux, and we gave that sum's delta function a Gaussian's standard deviation of 1.5 meV, which is four spacings of the lower half of the modes. The modes have Bose–Einstein statistics, and the structure is frozen at every temperature. Anharmonicity, the long free paths of sound waves, any electrons' heat and a film's interfaces are left out.", "known_error": "It failed its check, and can read far too low. For 17 films of silicon nitride, silicon and carbon at room temperature, it gave a median 0.7 of the measured value, and 0.4 to 1.0 for eight in ten. It told them apart no better than one constant does. Hydrogenated silicon came out at a third of the measured value, and a bulk diamond-like carbon at under a tenth. Three carbon films read 0.8 to 1.5 at room temperature, and 0.4 to 0.9 at 100 K.", "cautions": ["Some of these results are doubtful; see the notes after them."], "at_300_k_w_per_m_k": 0.671, "along_x_y_and_z_at_300_k_w_per_m_k": [0.507, 0.913, 0.594], "by_temperature_w_per_m_k": {"100 K": 0.321, "150 K": 0.468, "200 K": 0.564, "250 K": 0.628, "300 K": 0.671, "400 K": 0.724, "500 K": 0.753, "600 K": 0.77}, "notes_on_the_results": {"cautions": ["In this cell, halving or doubling the Gaussian changes the value at 100 K by 13%."]}}, "notes_on_the_results": {"remarks": ["The cells that count have small voids, as 3% of their volume lies over 2.5 Å from any atom."]}, "run_times": ["r²SCAN+rVV10 relaxation, perturbation theory and Allen–Feldman sums in our DFT code (107 atoms): 797 s on 16 vCPUs (AMD EPYC)."]}